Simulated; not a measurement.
{"formula": "V8Mo3", "space_group": "C2/m", "property": "relaxed structure and formation energy", "method": {"name": "r²SCAN", "program": "dft", "known_error": "On alloys and other crystals with few anions or none in our tests, it missed measured formation enthalpies by 0.05 eV per atom and volumes by 1.5% on average. Its competing phases and elements may have used any of our builds. Put on one zero, their energies agreed within 0.13 meV per atom in nine of ten, but about one magnetic run in fifty ended in another state."}, "notes": ["A learned potential took the relaxation's first steps, and DFT finished it. No distortion of lower symmetry was looked for, except any that an order of spins or orbitals brings, so the crystal may be unstable against one.", "The hull is built from a list of measured and predicted phases of these elements, in the same method. Most of those were relaxed by a learned potential and then loosely by DFT, which in a few left the potential's cell as it was.", "In our tests the cohesive energies of 22 transition metals missed by 0.4 eV per atom on average, and a compound carries its elements' errors in proportion.", "The states at the Fermi level are averaged over about 0.1 eV.", "A label such as V1 counts that element's sites, in the structure's order.", "The formation energy is relative to bcc V and bcc Mo."], "caution": "Some of these results are doubtful; see the notes after them.", "values": {"formation_energy_eV_per_atom": -0.084, "energy_above_hull_meV_per_atom": 6, "cohesive_energy_eV_per_atom": 5.02, "band_gap_eV": 0.0, "states_at_fermi_level_per_eV_per_atom": 1.16, "unenhanced_sommerfeld_coefficient_mJ_per_K2_per_mol_of_atoms": 2.74, "density_g_per_cm3": 7.58, "volume_Å3_per_atom": 13.85, "magnetic_order": "none", "dimensions_of_bonding": 3, "is_polar": false, "nearest_neighbours_Å": {"V–Mo": 2.5, "V–V": 2.58}, "neighbours": {"V1": "10 V (4 at 2.58 to 2.65 and 6 at 3.00 to 3.04 Å) and 4 Mo (1 at 2.60, 2 at 2.63 and 1 at 2.65 Å)", "V2": "4 Mo (2 at 2.57 and 2 at 3.03 Å) and 10 V (6 at 2.63 to 2.64 and 4 at 2.99 to 3.02 Å)", "V3": "5 Mo (1 at 2.61, 2 at 2.64 and 2 at 2.66 Å) and 9 V (3 at 2.62 to 2.64 and 6 at 3.00 to 3.04 Å)", "V4": "4 Mo (1 at 2.50, 1 at 3.03 and 2 at 3.05 Å) and 10 V (7 at 2.59 to 2.65 and 3 at 2.99 to 3.00 Å)", "Mo1": "12 V (8 at 2.57 to 2.64 and 4 at 3.05 Å) and 2 Mo at 3.06 Å", "Mo2": "11 V (8 at 2.50 to 2.66 and 3 at 3.03 Å) and 3 Mo (1 at 3.06 and 2 at 3.07 Å)"}, "lowest_mixture_of_other_formulas": [{"formula": "V3Mo2", "space_group": "R-3m", "share_of_atoms": 0.618, "formation_energy_eV_per_atom": -0.121, "structure_is_by_analogy": true}, {"formula": "V14Mo", "space_group": "P-1", "share_of_atoms": 0.382, "formation_energy_eV_per_atom": -0.04, "structure_is_from": "our own calculations"}], "energy_above_that_mixture_meV_per_atom": 6}, "structure": {"cell": {"a": 12.384, "b": 4.325, "c": 6.53, "beta": 119.44}, "sites": [["V", "4i", 0.0899, 0, 0.4538], ["V", "4i", 0.1814, 0, 0.9148], ["V", "4i", 0.3643, 0, 0.8181], ["V", "4i", 0.4508, 0, 0.2735], ["Mo", "2a", 0, 0, 0], ["Mo", "4i", 0.2764, 0, 0.3638]], "relaxed_in": "r²SCAN", "before_relaxation": {"source": "a guess, made by putting other elements into another crystal's structure, and relaxing or resizing it with learned potentials", "space_group": "C2/m", "cell": {"a": 12.486, "b": 4.261, "c": 6.616, "beta": 120.06}, "sites": [["V", "4i", 0.0899, 0, 0.4541], ["V", "4i", 0.1815, 0, 0.9122], ["V", "4i", 0.3643, 0, 0.8196], ["V", "4i", 0.4518, 0, 0.2736], ["Mo", "2a", 0, 0, 0], ["Mo", "4i", 0.2758, 0, 0.3635]]}}, "notes_on_the_results": {"notes": ["Learned potentials relaxed some other structures of this formula and put them higher, and DFT didn't calculate them, so one may still be lower.", "The relaxed crystal is itself among the listed phases, one built by analogy with a form of V₈MoTc₂.", "No lower state came from starting with parallel or opposed spins. The first, coarse run had moments, which died in the relaxation."]}, "run_times": {"relaxation_and_ground_state": ["The learned potential PET-OMat, first guess at the structure, which DFT may not use (11 atoms): 8 s on 4 vCPUs (AMD EPYC).", "r²SCAN single point, 4 runs (11 atoms): from 13 s (240 k-points, light settings) to 18 s (72 k-points, spin-polarised) on 4 vCPUs (AMD EPYC), summing to 58 s.", "r²SCAN single point, 17 runs: from 10 s (11 atoms, 240 k-points, spin-polarised, light settings) to 39 s (22 atoms, 128 k-points, spin-polarised, light settings) on 16 vCPUs (AMD EPYC), summing to 4.7 min.", "r²SCAN relaxation, 3 runs (11 atoms): from 21 s (640 k-points, 5 steps) to 63 s (270 k-points, spin-polarised, 8 steps) on 16 vCPUs (AMD EPYC), summing to 2.3 min.", "r²SCAN single point with band energies (11 atoms, 288 k-points, bands at 396 k-points): 20 s on 16 vCPUs (AMD EPYC).", "Together these used 2.0 vCPU-hours."]}}